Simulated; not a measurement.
{"material": "amorphous Ta₅₉Al₂₈Bi₁₃ oxide", "family": "optical oxide films and glasses", "design": {"base": "Ta", "second": "Al", "second_percent": 28, "third": "Bi", "third_percent": 13, "fourth": null, "fourth_percent": 0}, "nominal_atomic_percent": {"Al": 9.06, "Bi": 4.21, "O": 67.64, "Ta": 19.09}, "method": "One cell of this glass, which learned potentials quenched from the melt and DFT then relaxed. One cell's values scatter about the glass's. Springs kept the hot anions from pairing. So fast a quench leaves more disorder than a real glass has, and the composition may really crystallise or unmix. VASP then calculated the cells in r²SCAN+rVV10 at one k-point, without spin. A cell counts as relaxed if no force is over 0.15 eV/Å. A learned potential proposes how the ions follow a strain or a field, and directions in which it slides are pinned. That can leave one cell's modulus a fifth too high. The moduli are Voigt's averages, an upper bound. Neighbours are counted within 1.32 times the cation's usual distance to its three nearest anions, and their means are over the cations. The mean bond length averages each kind of bond's median. The formation energy is from the elements' crystals and molecules, whose runs had their own cutoff and k-meshes, with no correction. The electrons' responses are plain r²SCAN's. The spectrum is of independent electrons on a finer mesh, with the empty bands raised by HSE06's shift. Tauc's line is fitted where α is 30,000 to 200,000 per cm, and no gap is given where it ends well below the cells' lowest transitions. The index is at 633 nm, from ε∞ in a finite field, with that spectrum's dispersion.", "check_against_measurements": {"summary": "Against measurements on dense films and bulk glasses of oxides and oxynitrides, this method's mean error, and its root-mean-square error in a change, were: density 1% low and 5% (45 cases); Young's modulus 18% low and 21% (29 cases); index 1% high and 3% (34 cases); dielectric constant κ 3% low and 37% (76 cases); Tauc gap 13% low and 23% (31 cases, and 1 with no value). Over amorphous materials of all sorts, they were 1% high and 2% for 50 bond lengths, and 1% high and 13% for 53 coordination numbers. No formation energy or thermal conductivity was compared.", "properties": {"density": {"bar": "met", "least_change_taken_as_resolved": "12%"}, "Young's modulus": {"bar": "missed, with an error in a change of 21% (23% among films), against a bar of 11% and 64% for predicting no change", "least_change_taken_as_resolved": "26%"}, "refractive index": {"bar": "missed, with an error in a change of 4.1% among films, against a bar of 3.5% and 19% for predicting no change", "least_change_taken_as_resolved": "7%"}, "dielectric constant κ": {"bar": "missed, with an error in a change of 37% (45% among films), against a bar of 15% and 90% for predicting no change", "least_change_taken_as_resolved": "57%"}, "Tauc gap": {"bar": "missed, with an error in a change of 23%, against a bar of 9% and 39% for predicting no change", "least_change_taken_as_resolved": "26%"}, "mean bond length": {"bar": "missed, with an error in a change of 2.7% among films, against a bar of 2% and 22% for predicting no change", "least_change_taken_as_resolved": "4%"}, "mean coordination number": {"bar": "missed, with an error in a change of 13% (15% among films), against a bar of 10% and 69% for predicting no change", "least_change_taken_as_resolved": "17%"}}}, "atoms_in_the_cell": {"Al": 9, "Bi": 4, "O": 67, "Ta": 19}, "density_g_per_cm3": 6.861, "youngs_modulus_gpa": 90.841, "mean_coordination": 5.281, "mean_bond_length_angstrom": 1.969, "formation_energy_ev_per_atom": -2.908, "static_dielectric_constant": 16.391, "refractive_index": 2.044, "tauc_gap_ev": 4.513, "bulk_modulus_gpa": 72.742, "shear_modulus_gpa": 35.159, "electronic_dielectric_constant": 4.014, "hse06_gap_between_levels_at_gamma_ev": 4.205, "failures": [], "structure_from_the_learned_potential": {"cubic_cell_side_angstrom": 11.189, "positions_angstrom": {"Al": [[1.262, 7.161, 4.348], [0.307, 4.12, 4.127], [10.729, 3.934, 10.501], [10.348, 10.004, 0.235], [8.788, 1.595, 0.771], [7.495, 10.5, 8.025], [8.212, 4.506, 8.332], [0.415, 2.261, 1.562], [4.656, 9.8, 3.552]], "Bi": [[1.338, 6.063, 1.455], [7.085, 9.671, 0.395], [9.108, 6.035, 4.923], [5.848, 1.309, 5.668]], "O": [[5.485, 0.173, 3.78], [5.334, 2.667, 3.036], [3.121, 0.176, 6.613], [11.174, 5.96, 4.035], [10.366, 7.202, 8.381], [1.226, 3.613, 0.601], [2.159, 9.519, 0.604], [0.071, 2.593, 3.224], [11.16, 10.746, 10.081], [7.161, 9.053, 8.957], [2.731, 6.979, 0.081], [0.357, 3.727, 8.962], [3.509, 10.778, 2.482], [4.734, 1.594, 8.672], [6.63, 10.877, 6.582], [9.33, 11.148, 4.379], [9.202, 4.773, 9.786], [1.898, 4.505, 3.212], [5.989, 0.143, 1.067], [7.893, 9.281, 2.355], [3.159, 10.522, 9.275], [7.814, 6.307, 3.227], [1.014, 0.593, 1.627], [10.118, 8.322, 11.042], [3.524, 4.507, 10.053], [10.781, 9.749, 1.992], [5.713, 7.349, 4.847], [4.83, 2.223, 0.162], [9.405, 4.109, 7.118], [10.271, 2.483, 0.339], [4.936, 5.363, 3.442], [3.74, 9.157, 4.918], [5.348, 8.572, 2.548], [2.915, 3.052, 7.608], [7.101, 0.462, 9.334], [8.794, 1.666, 2.483], [5.36, 7.862, 7.457], [1.414, 10.47, 4.29], [1.605, 5.939, 7.478], [7.85, 7.086, 10.402], [9.623, 4.008, 4.296], [1.579, 8.137, 2.894], [1.033, 1.297, 7.798], [4.263, 5.574, 6.82], [6.953, 3.322, 8.611], [4.667, 8.049, 10.252], [0.874, 3.956, 5.874], [5.632, 5.784, 9.612], [2.728, 6.437, 5.037], [7.672, 6.142, 7.829], [9.567, 8.205, 4.431], [10.474, 1.821, 5.801], [7.661, 2.173, 5.093], [9.828, 1.7, 8.445], [5.742, 6.37, 1.121], [9.227, 10.335, 7.798], [0.733, 8.107, 5.726], [0.767, 9.934, 7.353], [1.525, 8.17, 9.323], [10.883, 5.671, 0.014], [3.519, 3.561, 5.012], [7.479, 2.421, 0.031], [3.644, 4.783, 1.276], [2.373, 1.769, 10.128], [2.833, 8.389, 7.065], [3.114, 2.311, 1.97], [8.87, 10.992, 0.352]], "Ta": [[4.238, 7.321, 6.013], [1.608, 10.175, 2.364], [9.392, 9.64, 3.361], [3.747, 3.933, 3.167], [2.946, 1.154, 8.391], [2.145, 9.923, 5.973], [2.942, 8.932, 10.226], [3.066, 3.134, 0.013], [6.328, 2.055, 9.805], [9.315, 2.028, 4.268], [10.745, 0.035, 8.347], [6.055, 6.824, 2.987], [9.642, 6.764, 10.105], [4.419, 6.061, 11.014], [10.866, 2.961, 7.35], [2.719, 4.483, 6.512], [0.902, 7.611, 7.6], [4.793, 1.165, 2.065], [6.54, 7.264, 8.789]]}}, "structure_relaxed_by_dft": {"cubic_cell_side_angstrom": 11.059, "positions_angstrom": {"Al": [[1.29, 7.016, 4.331], [0.375, 3.966, 4.067], [10.543, 3.95, 10.432], [10.388, 10.174, 0.382], [8.607, 1.689, 0.914], [7.335, 10.389, 7.853], [8.147, 4.486, 8.243], [0.408, 2.136, 1.523], [4.53, 9.665, 3.415]], "Bi": [[1.398, 5.89, 1.479], [7.102, 9.561, 0.171], [9.043, 5.881, 4.977], [5.634, 1.302, 5.558]], "O": [[5.435, 0.127, 3.62], [5.287, 2.623, 2.937], [3.121, 0.234, 6.492], [0.027, 5.84, 3.946], [10.219, 7.183, 8.31], [1.165, 3.602, 0.619], [2.103, 9.431, 0.595], [0.134, 2.41, 3.206], [10.819, 10.695, 9.823], [7.143, 8.97, 8.864], [2.806, 6.947, 0.133], [0.366, 3.726, 8.921], [3.327, 10.704, 2.472], [4.719, 1.553, 8.518], [6.325, 10.699, 6.501], [9.039, 10.965, 4.134], [9.073, 4.796, 9.708], [1.948, 4.397, 3.2], [5.674, 11.057, 0.835], [7.568, 8.646, 2.346], [3.171, 10.379, 9.155], [7.793, 6.077, 3.279], [0.551, 0.336, 1.364], [9.958, 8.464, 10.897], [3.41, 4.531, 9.904], [10.592, 9.348, 2.116], [5.747, 7.452, 4.721], [4.767, 2.267, 0.11], [9.362, 4.156, 7.027], [10.088, 2.512, 0.401], [4.949, 5.424, 3.384], [3.648, 9.065, 4.82], [5.014, 8.41, 2.356], [2.922, 3.053, 7.584], [7.082, 0.401, 9.279], [8.452, 1.927, 2.593], [5.357, 7.912, 7.332], [1.318, 10.431, 4.249], [1.583, 5.879, 7.389], [7.724, 7.062, 10.324], [9.606, 3.864, 4.35], [1.656, 8.045, 2.916], [1.042, 1.335, 7.706], [4.337, 5.578, 6.773], [6.919, 3.258, 8.439], [4.75, 7.921, 10.089], [0.948, 3.854, 5.803], [5.631, 5.618, 9.455], [2.763, 6.323, 4.995], [7.573, 6.081, 7.672], [9.371, 8.125, 4.556], [10.323, 1.614, 5.897], [7.554, 2.136, 5.276], [9.671, 1.81, 8.399], [5.838, 6.208, 1.081], [9.023, 10.277, 7.452], [0.734, 8.013, 5.638], [0.757, 9.82, 7.28], [1.529, 8.074, 9.256], [10.75, 5.692, 0.083], [3.62, 3.54, 5.004], [7.336, 2.442, 0.06], [3.628, 4.729, 1.257], [2.306, 1.695, 10.044], [2.828, 8.313, 6.989], [3.006, 2.233, 1.885], [8.78, 10.94, 0.702]], "Ta": [[4.271, 7.317, 5.898], [1.482, 9.926, 2.401], [9.064, 9.339, 3.289], [3.856, 3.945, 3.157], [2.905, 1.114, 8.303], [2.114, 9.846, 5.9], [2.971, 8.796, 10.147], [2.996, 3.123, 11.036], [6.273, 2.034, 9.66], [9.139, 1.935, 4.342], [10.49, 0.136, 8.093], [6.154, 6.902, 2.862], [9.55, 6.835, 10.078], [4.46, 5.977, 10.886], [10.828, 3.003, 7.274], [2.792, 4.492, 6.473], [0.877, 7.568, 7.527], [4.67, 1.11, 1.95], [6.454, 7.178, 8.674]]}}, "run_times": ["melt and quench on the learned potential PET-MAD-S 1.6 (with VASP's single points, to correct its pressure), 6 runs (98 to 99 atoms): 3,239 to 3,621 s each on 4 vCPUs (Intel Xeon).", "r²SCAN+rVV10 relaxation in VASP, 6 runs (98 to 99 atoms): 414 to 1,096 s each on 16 vCPUs (AMD EPYC, Intel Xeon).", "r²SCAN response to a field in VASP, 4 runs (99 atoms): 1,147 to 2,646 s each on 16 vCPUs (AMD EPYC, Intel Xeon).", "r²SCAN response to a field in VASP (again, by damped steps, as the Born charges had missed their sum rule), 4 runs (99 atoms): 1,669 to 3,709 s each on 16 vCPUs (AMD EPYC, Intel Xeon).", "r²SCAN+rVV10 force constants in VASP, 4 runs (99 atoms): 473 to 746 s each on 16 vCPUs (AMD EPYC, Intel Xeon).", "r²SCAN+rVV10 elastic constants in VASP, 6 runs (98 to 99 atoms): 719 to 1,273 s each on 16 vCPUs (AMD EPYC, Intel Xeon).", "HSE06 levels in VASP, 4 runs (99 atoms): 192 to 308 s each on 16 vCPUs (AMD EPYC, Intel Xeon).", "r²SCAN optical spectrum in VASP, 4 runs (99 atoms): 426 to 848 s each on 16 vCPUs (AMD EPYC, Intel Xeon)."]}